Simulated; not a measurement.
{"formula": "K3Bi2ScS6", "space_group": "C2/m", "property": "band gap", "method": {"name": "HSE06, without phonons or spin–orbit coupling, but for the values that name the coupling", "program": "dft", "known_error": "In our tests on 56 compounds of Tl, Pb or Bi, HSE06 without spin–orbit coupling missed the measured gap by 0.5 eV on average, and was usually too wide."}, "notes": ["The change that spin–orbit coupling makes to the gap is from HSE06 made self-consistent with it.", "In our tests on 16 gaps under 4 eV, HSE06 with the coupling was 0.2 eV narrower than measured on average, and it can be 1 eV narrower in an ionic crystal.", "Coordinates of k are in the reciprocal axes of the conventional cell."], "values": {"band_gap_eV": 2.63, "gap_type": "indirect", "valence_top_at": "zone-boundary point k = (0.5, 0.5, −0.5)", "conduction_bottom_at": "zone-boundary point k = (0, 0, 0.5)", "least_direct_gap_eV": 2.66, "least_direct_gap_at": "zone-boundary point k = (0, 0, 0.5)", "band_gap_with_spin_orbit_eV": 2.05, "least_direct_gap_with_spin_orbit_eV": 2.09}, "structure": {"cell": {"a": 6.972, "b": 12.075, "c": 7.618, "beta": 107.81}, "sites": [["K", "2a", 0, 0, 0], ["K", "4g", 0, 0.328, 0], ["Bi", "4h", 0, 0.166, 0.5], ["Sc", "2d", 0, 0.5, 0.5], ["S", "4i", 0.2563, 0, 0.7065], ["S", "8j", 0.2248, 0.3435, 0.7049]], "relaxed_in": "r²SCAN+rVV10", "starting_structure": "a calculated one from the Alexandria database"}, "ground_state": {"method": "r²SCAN+rVV10", "program": "dft", "energy_above_hull_meV_per_atom": 5, "band_gap_eV": 2.28, "band_gap_with_spin_orbit_eV": 1.72, "magnetic_order": "none"}, "run_times": {"this_property": ["HSE06 single point with band energies, 2 runs (12 atoms): 13 s (18 k-points, bands at 1 k-point) and 28 s (36 k-points, bands at 5 k-points) on 16 vCPUs (Intel Xeon).", "HSE06+SOC single point with band energies (12 atoms, 18 k-points, bands at 1 k-point): 87 s on 16 vCPUs (Intel Xeon).", "Together these used 34 vCPU-minutes."]}}